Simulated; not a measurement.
{"formula": "MgSiAs2", "space_group": "I-42d", "property": "point defect", "of": {"defect": "Ni on Mg's site"}, "method": {"name": "r²SCAN supercell at one k-point, searched from several starting structures in PBEsol, corrected for its size, and set against HSE06's band edges", "program": "VASP 6.6.1, with our DFT code for the band edges and the permittivity, and pydefect 0.10.1 for the correction", "known_error": "Twenty-nine levels of Ti to Cu, nearly all in tetrahedral semiconductors, were 0.2 eV from measured ones on average, but both in gaps of over 3.5 eV were 0.8 too high; formation energies were 0.5 eV off for Schottky and Frenkel pairs, nearly all in halides, and a like calculation of neutral oxygen vacancies was 0.8 eV off."}, "notes": ["Charges from +4 to −2 were calculated, in a supercell of 48 atoms whose images lie 10.8 Å apart. There, at one k-point, VASP relaxed 29 defect structures with PBEsol, and then, with r²SCAN, the best at each charge that the defect held. A relaxation stops, often at its first step in the second functional, once it is predicted to gain under 4 meV more in the first or 8 meV in the second, and that gain is counted. One that runs out of steps may have up to 50 meV left. The size correction (after Kumagai and Oba) uses a static permittivity of 10.7 to 11.0 by axis.", "Where Ni has a partly filled d or f shell, its levels are less sure, since r²SCAN misplaces such a shell.", "The remaining notes are on the crystal's structure and ground state.", "The gap in r²SCAN is typically 20 to 30% too narrow, by our tests."], "caution": "Some of these results are doubtful; see the notes after them.", "values": {"host_band_gap_eV": 1.81, "stable_charges": [1, 0, -1], "transition_levels": [{"charges": "+1/0", "above_valence_band_eV": 0.08, "below_conduction_band_eV": 1.73}, {"charges": "0/-1", "above_valence_band_eV": 1.06, "below_conduction_band_eV": 0.75}], "formation_energy_with_fermi_level_at_valence_band_top_eV": {"+2": 1.52, "+1": 1.23, "0": 1.31, "-1": 2.37, "-2": 4.37}, "formation_energy_with_fermi_level_in_mid_gap_eV": 1.31, "growth_for_these_energies": {"favours_the_defect": "most", "chemical_potentials_from_elements_at_0_K_eV": {"Ni": -0.72, "Mg": -1.35}, "in_equilibrium_with": ["solid SiAs₂ from the Materials Project", "solid NiAs₂ from the Materials Project", "solid NiSi from the Materials Project"]}, "unpaired_electrons": {"+1": 1, "0": 2, "-1": 1}, "capture_of_a_carrier": {"charge_before": -1, "captures": "hole", "zero_phonon_line_eV": 1.06, "relaxation_energy_eV": 0.18, "mean_phonon_energy_meV": 26, "huang_rhys_factor": 7.0, "classical_barrier_to_nonradiative_capture_eV": 1.09, "emission_peak_if_radiative_eV": 0.88, "emission_width_at_300_K_eV": 0.24}}, "structure": {"cell": {"a": 5.917, "c": 10.686}, "sites": [["Mg", "4a", 0, 0, 0], ["Si", "4b", 0, 0, 0.5], ["As", "8d", 0.2865, 0.25, 0.125]], "relaxed_in": "r²SCAN", "starting_structure": "a calculated one from the Materials Project"}, "ground_state": {"method": "r²SCAN", "program": "our DFT code", "energy_above_hull_meV_per_atom": 0, "magnetic_order": "none"}, "notes_on_the_results": {"notes": ["Aligned by the mean electrostatic potential, HSE06's valence-band top lies 0.22 eV below r²SCAN's, and its conduction-band bottom 0.07 eV above r²SCAN's, whose gap is 1.52 eV with the supercell's settings. Unless it is said below, a deep level stays put while those edges move, so its depth changes by that edge's shift.", "At a charge of 0, with two unpaired electrons and 78% of the atoms' spin on one Ni, it has 4 As at 2.41 to 2.49 Å, where Mg had 4 As at 2.62 Å. At a charge of −1, with one unpaired electron and 86% of the atoms' spin on one Ni, it has 4 As at 2.39 Å, where Mg had 4 As at 2.62 Å. At a charge of +1, with one unpaired electron and 84% of the atoms' spin on one Ni, it has 4 As at 2.35 to 2.43 Å, where Mg had 4 As at 2.62 Å.", "At a charge of −1 the defect can capture a hole from the valence-band top, which frees 1.06 eV. The atoms then move, by 2.3 amu^½ Å in mass-weighted distance, and give 0.18 eV to phonons, so the emission peaks at 0.88 eV. Of that relaxation, 0.04 eV is the correction for the cell's size, mostly for the ions' polarisation beyond it. The motion and its forces are only those within the cell. By the forces that set off that motion, the phonons' mean energy is 26 meV, and so the Huang–Rhys factor is 7.0. That makes the band 0.16 eV wide at half its height in the cold, and 0.24 eV at 300 K. The two states' parabolas cross 1.1 eV up, which is the classical barrier to capture without light. Any error in HSE06's gap passes into these energies. Stiff modes rule the phonons' mean energy, so the Huang–Rhys factor is a lower bound. This isn't the light of a transition within Ni's own d or f shells, which wasn't calculated. In our tests in GaN, this method's emission peaks were 0.15 to 0.9 eV too low.", "These numbers aren't settled, and are only for information. With the Fermi level at the valence-band top, the formation energy came out at 2.12 eV at a charge of +3.", "With the Fermi level at the valence-band top, the formation energy is 3.35 eV at a charge of +4. By these runs that charge is never stable, and in a larger cell the defect may not keep it.", "At a charge of +2, where it isn't stable, the last carriers may be the band's own, which only so small a cell holds near the defect. The level (+1/0) lies inside r²SCAN's own valence band, and would leave the gap if it moved with that edge to HSE06's. The level (+1/0) lies so near the valence-band top that the charge +1 may not be stable. An electron that might trap itself beside it wasn't sought. Only the nearest neighbours are listed, so longer bonds may be left out."]}, "run_times": {"this_property": ["Our DFT code, r²SCAN single point (8 atoms, 75 k-points): 7 s on 4 vCPUs (Intel Xeon).", "Our DFT code, HSE06 single point with band energies (8 atoms, 75 k-points, bands at 3 k-points): 53 s on 16 vCPUs (Intel Xeon).", "Our DFT code, r²SCAN single point with band energies (8 atoms, 5×5×5 k-mesh, bands at 4 k-points): 11 s on 4 vCPUs (Intel Xeon).", "Our DFT code, r²SCAN DFPT Γ-point phonons, permittivity and Born charges with their ground state (8 atoms, 75 k-points, 144-point k-mesh for the field's response in a reduced basis): 3.8 min on 16 vCPUs (Intel Xeon).", "pydefect, finite-size charge corrections, 35 runs: 2 to 4 s each on 4 vCPUs, summing to 1.7 min.", "Its runs, timed or not, include those on the perfect crystal, and any on an element, but not those behind its hull of competing phases."]}}